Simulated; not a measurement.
{"formula": "MoBr3", "space_group": "P6_3/mcm", "property": "dielectric response", "method": {"name": "r²SCAN+U+rVV10 (U = 2.7 eV on Mo) finite displacements for the vibrations and the Born charges, by forces and Berry phases, and HSE06 perturbation theory for the electronic permittivity, at 0 K, in its magnetic order and averaged over that order's domains", "program": "dft", "known_error": "In our tests of this method on magnetic insulators in which HSE06 gave a value, most of them with a U, the electronic permittivity was typically 5% from the measured one (12 crystals, whose mean errors reached 10%), and the static one typically 7% (15, many measured at room temperature, whose mean errors reached 21%), but no tested crystal was made of layers or chains or had a moment on a 4d or 5d metal."}, "notes": ["The indices and the reflectance, at normal incidence, hold well below the gap and above the vibrations, and the polarisability is by Clausius and Mossotti's relation. A single permittivity is a mean over directions, and the single index and the reflectance follow from the mean electronic permittivity. The principal indices are listed lowest first, and the birefringence is their spread.", "Tensors have x along a and y in the plane of a and b, and a Born tensor is that of the atom at its site's listed position, with a row for each direction of the field.", "The listed frequencies are harmonic, at Γ and transverse, with each degenerate set given once. Stability away from Γ wasn't calculated.", "The remaining notes are on the crystal's structure and ground state.", "A real form can lie above another if it is made at high pressure or temperature. DFT can also misrank two forms, as r²SCAN puts rutile above anatase, and hcp Co above bcc.", "r²SCAN+U+rVV10 can choose the wrong magnetic order, or give one to a crystal that really has none."], "caution": "Some of these results are doubtful; see the notes after them.", "structure": {"cell": {"a": 6.558, "c": 6.422}, "sites": [["Mo", "2b", 0, 0, 0], ["Br", "6g", 0.3158, 0, 0.25]], "relaxed_in": "r²SCAN+U+rVV10 (U = 2.7 eV on Mo)", "starting_structure": "a measured one from the Crystallography Open Database"}, "values": {"static_permittivity": 5.14, "electronic_permittivity": 4.24, "ionic_permittivity": 0.9, "refractive_index": 2.06, "principal_refractive_indices": [1.891, 1.891, 2.359], "birefringence": 0.468, "reflectance_below_the_gap": 0.12, "electronic_polarisability_Å3_per_formula_unit": 14.8, "static_permittivity_tensor": [[3.94, 0, 0], [0, 3.94, 0], [0, 0, 7.56]], "electronic_permittivity_tensor": [[3.58, 0, 0], [0, 3.58, 0], [0, 0, 5.56]], "born_charges_e": [{"site": "Mo", "mean": 2.45, "tensor": [[1.79, 0, 0], [0, 1.79, 0], [0, 0, 3.78]]}, {"site": "Br", "mean": -0.82, "tensor": [[-1.05, 0, 0], [0, -0.15, 0], [0, 0, -1.26]]}], "infrared_active_frequencies_cm-1": [103, 208, 251], "permittivity_that_each_adds": [0.0, 0.66, 0.24], "other_optical_frequencies_cm-1": [51, 78, 82, 86, 120, 134, 159, 179, 189, 198, 259], "highest_polar_longitudinal_frequency_cm-1": 263}, "ground_state": {"method": "r²SCAN+U+rVV10", "program": "dft", "energy_above_hull_meV_per_atom": 31, "magnetic_order": "antiferromagnetic"}, "notes_on_the_results": {"notes": ["Those differ slightly, which adds to the error of any difference between the runs, and can by itself fail a check.", "Perturbation theory here doesn't take r²SCAN with spin, so the electronic permittivity is HSE06's, on the same structure. The field's k-mesh was a little too coarse. So HSE06's response is corrected by half of the change that PBEsol+U shows from that mesh to a converged one, since HSE06's electronic permittivity changed by about that share in our tests. Uncorrected, the mean electronic permittivity is 4.19.", "Of the 0.90 that the ions add to the mean permittivity, 0.66 comes from the vibration at 208 cm⁻¹ (kinetic energy 71% Mo and 29% Br) and 0.24 from that at 251 cm⁻¹ (59% Mo and 41% Br). The polar vibrations' mean frequency, weighted by what each adds and taken over inverse squares, is 217 cm⁻¹.", "The lowest optical vibration's kinetic energy is 100% Br, and the highest one's 66% Mo and 34% Br.", "The structure's symmetry forbids piezoelectricity.", "For comparison, the crystal was relaxed again and calculated wholly in PBEsol, with a U of 4.38 eV on Mo, without dispersion forces. Its volume there is 8.0% larger. Its gap on the k-mesh is then 3.03 eV. That gives a mean electronic permittivity of 3.84 and a static one of 4.53, with the lowest vibration at 22 cm⁻¹. That relaxation, and any run in PBEsol with phonons or Berry phases, count in this record's times, but not in its values.", "The remaining notes are on the crystal's structure and ground state.", "The crystal's relaxation began in space group Pmmn with 16 atoms in the primitive cell, and ended within 0.03 Å of the higher symmetry of space group P6_3/mcm.", "The crystal lies 31 meV per atom above another structure of this formula, one built by analogy with a form of CrBr₃, in space group R-3.", "A U works against bonds between atoms of Mo or W, and favours moments in their place. In this crystal, atoms of Mo or W have moments, and their polyhedra share edges or faces. Not all such neighbours really bond. But if these do, their moments, their couplings and the gap may be false, and a form with shorter bonds may be more stable.", "The gap in r²SCAN+U+rVV10 may be too narrow, but a U on Mo or W can also open a gap in a crystal that is really a metal."]}, "run_times": {"this_property": ["r²SCAN+U+rVV10 finite-difference Γ-point phonons with their ground state (8 atoms, 36 k-points, spin-polarised): 2.0 min on 16 vCPUs (Intel Xeon).", "r²SCAN+U+rVV10 single point with Berry-phase polarisation (8 atoms, 4×4×4 k-mesh, spin-polarised): 47 s on 4 vCPUs (Intel Xeon).", "r²SCAN+U+rVV10 single point with Berry-phase polarisation, 3 runs (8 atoms, 4×4×4 k-mesh, spin-polarised): 19 to 40 s each on 16 vCPUs, summing to 88 s.", "r²SCAN+U+rVV10 single point with Berry-phase polarisation, 3 runs (8 atoms, 4×4×4 k-mesh, spin-polarised): 20 to 38 s each on 4 vCPUs (Intel Xeon), summing to 92 s.", "r²SCAN+U+rVV10 single point with Berry-phase polarisation, 3 runs (8 atoms, 4×4×4 k-mesh, spin-polarised): 8 to 20 s each on 16 vCPUs, summing to 47 s.", "HSE06 single point (8 atoms, 16 k-points, spin-polarised): 24 s on 16 vCPUs (Intel Xeon).", "HSE06 DFPT permittivity and Born charges with their ground state (8 atoms, 16 k-points, spin-polarised): 16 min on 16 vCPUs (Intel Xeon).", "PBEsol+U single point, 3 runs (spin-polarised): from 17 s (16 atoms, 18 k-points) to 31 s (8 atoms, 180 k-points) on 4 vCPUs, summing to 65 s.", "PBEsol+U single point (16 atoms, 90 k-points, spin-polarised): 16 s on 16 vCPUs (Intel Xeon).", "PBEsol+U single point with band energies, 3 runs (8 atoms, spin-polarised): from 11 s (144 k-points, bands at 79 k-points) to 14 s (180 k-points, bands at 62 k-points) on 16 vCPUs, summing to 38 s.", "PBEsol+U single point with band energies, 3 runs (8 atoms, 144 k-points, spin-polarised): from 17 s (bands at 12 k-points) to 19 s (bands at 22 k-points) on 4 vCPUs (AMD EPYC), summing to 55 s.", "PBEsol+U DFPT permittivity and Born charges with their ground state (8 atoms, 16 k-points, spin-polarised): 54 s on 4 vCPUs (Intel Xeon).", "PBEsol+U DFPT permittivity and Born charges with their ground state (8 atoms, 72 k-points, 288-point k-mesh for the field's response in a reduced basis, 480-point k-mesh for the sum of the electric susceptibility, spin-polarised): 4.6 min on 16 vCPUs (Intel Xeon).", "PBEsol+U relaxation, 2 runs (16 atoms, spin-polarised): 15 s (18 k-points, 7 steps) and 17 s (72 k-points, 2 steps) on 16 vCPUs (AMD EPYC).", "PBEsol+U DFPT Γ-point phonons, permittivity and Born charges with their ground state (8 atoms, 36 k-points, further k-points of its own for the field's response, spin-polarised): 46 s on 16 vCPUs (Intel Xeon).", "Together these used 7.6 vCPU-hours."]}}